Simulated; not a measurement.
{"formula": "Rh2FeSn", "space_group": "I4/mmm", "property": "orbital make-up of the electronic states", "method": {"name": "r²SCAN, with Löwdin's projections of the states", "program": "our DFT code", "known_error": "In our tests on 61 crystals, our DFT code and VASP agreed within 0.05 eV on a centre and 1 point on a share nine times in ten, but another choice of orbitals often changes a share by 10 to 60% of itself, and typically moves a centre by 0.1 eV, or by 0.3 for an early metal's d and 0.7 for a metal's p."}, "notes": ["Our DFT code projects the states on free atoms' orbitals, made orthogonal by Löwdin's method, and our own script averages over energy, so counts and shares are approximate.", "A shell's centre is the mean energy of the middle 80% of its filled states, over all its element's atoms, and its marks are the means around their 10% and 90% points. Its count includes its share of the bonds, so a formally empty shell has one too.", "Energies are from the Fermi level, and states are counted down to −12 eV, or −17 for Sn 5s and Sn 5p. A shell may have gaps between its marks, so its centre is a mean and needn't be a level. Weight in a distant band can pull a mark far out, and the centre too.", "Densities of states are of both spins, and are converged to about 5%, except beside narrow peaks and in dips. Those at the Fermi level are averaged over about 0.1 eV, so beside a steep edge they take in its tail.", "The rest of the states lies in shells that aren't named, such as most elements' outer s, or in no orbital, as between the atoms. Most metals' empty p shells aren't projected on, so their neighbours' counts and shares take in part of that weight.", "These states are calculated without spin–orbit coupling, which would split Sn 5p.", "The remaining notes are on the crystal's structure and ground state.", "r²SCAN can give a metal moments that are too large, or that the real one lacks, and can choose the wrong order."], "caution": "The crystal's structure or ground state is in some doubt; see the notes after the results.", "values": {"filled_shells": {"Rh 4d": {"electrons_per_atom": 8.5, "centre_eV": -2.94, "lower_mark_eV": -5.2, "upper_mark_eV": -1.3}, "Fe 3d": {"electrons_per_atom": 6.4, "centre_eV": -3.94, "lower_mark_eV": -5.5, "upper_mark_eV": -1.5}, "Sn 5s": {"electrons_per_atom": 1.3, "centre_eV": -8.93, "lower_mark_eV": -10.2, "upper_mark_eV": -3.8}, "Sn 5p": {"electrons_per_atom": 2.8, "centre_eV": -4.53, "lower_mark_eV": -6.5, "upper_mark_eV": -1.5}}, "states_at_the_fermi_level_per_eV_per_atom": 0.26, "mean_states_per_eV_per_atom_in_ranges_from_the_fermi_level": {"−1.5 to 0 eV": 0.58, "−0.3 to 0 eV": 0.29, "0 to 0.3 eV": 0.34, "0 to 1.5 eV": 0.9}, "shares_at_the_fermi_level_percent": {"Rh 4d": 44, "Fe 3d": 28, "Sn 5p": 16, "Sn 5s": 2, "the rest": 10}, "states_at_the_fermi_level_per_eV_per_atom_of_its_element": {"Rh 4d": 0.23, "Fe 3d": 0.29, "Sn 5s": 0.022, "Sn 5p": 0.16}}, "structure": {"cell": {"a": 4.133, "c": 6.995}, "sites": [["Rh", "4d", 0, 0.5, 0.25], ["Fe", "2a", 0, 0, 0], ["Sn", "2b", 0, 0, 0.5]], "relaxed_in": "r²SCAN", "starting_structure": "a calculated one from the Alexandria database"}, "ground_state": {"method": "r²SCAN", "program": "our DFT code", "energy_above_hull_meV_per_atom": 0, "magnetic_order": "ferromagnetic"}, "notes_on_the_results": {"notes": ["Within 1.5 eV of the Fermi level the density of states, per eV and atom and averaged over about 0.1 eV, is highest (1.49) at the lower end of that range. Within 1.5 eV of the Fermi level it is lowest (0.26) at the Fermi level.", "The remaining notes are on the crystal's structure and ground state.", "The crystal's relaxation began in space group Pmmn with 8 atoms in the primitive cell, and ended within 0.03 Å of the higher symmetry of space group I4/mmm.", "Learned potentials relaxed some other structures of this formula and put them higher, and DFT didn't calculate them, so one may still be lower."]}, "run_times": {"this_property": ["Our DFT code, r²SCAN single point with density of states (16 atoms, 180 k-points, 1,210-point k-mesh for the density of states, spin-polarised): 74 s on 16 vCPUs (AMD EPYC)."]}}